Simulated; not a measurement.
{"formula": "Zn4InGaO7", "space_group": "P6_3/mmc", "property": "Seebeck coefficient against doping and temperature", "of": {"carriers": "electrons"}, "method": {"name": "Boltzmann equation at a constant relaxation time, on r²SCAN's bands with spin–orbit coupling", "program": "The DFT code and BoltzTraP2 26.3.1", "known_error": "In our only tests with gaps over 1 eV in r²SCAN, on three oxides and TiCoSb, whose gaps reach 2.2 eV, it fell short of all 14 measured coefficients, typically by a third. Our checks add no k-points between the lines that a note describes, so a value can occasionally be off by several times what they show, above all where many bands cross near an edge, as in a supercell."}, "notes": ["Each mass is that of one parabolic band with as many electrons and the same conductivity or Seebeck coefficient.", "The values without an axis are for grains of all orientations side by side.", "While one sign of carrier conducts, the coefficient depends on how the relaxation time changes with energy, and not on its length. The second set of values has scattering in proportion to the density of states, which in doped crystals missed measurements by more, nearly always falling short, and sometimes had the wrong sign.", "The highest power factor is sought among the dopings of 10¹⁷ to 10²¹ per cm³ that give the coefficient the carriers' own sign, and leave the Fermi level within 0.5 eV of the gap.", "Doping only moves the Fermi level in the static crystal's bands, which is crude at 10²¹ per cm³. Phonon drag and polarons are left out, and whether the crystal can be so doped or so heated isn't calculated.", "The remaining notes are on the crystal's structure and ground state.", "The gap of an oxide of Zn, Cd, In or tetravalent Sn in r²SCAN is often half the real one."], "values": {"net_doping_per_cm3": [1e+18, 1e+19, 1e+20, 1e+21], "seebeck_coefficient_microvolt_per_K": {"300 K": [-300, -124, -34, null], "600 K": [-387, -198, -65, null], "900 K": [-442, -249, -93, null]}, "seebeck_coefficient_with_scattering_by_density_of_states_microvolt_per_K": {"300 K": [-255, -89, -17, null], "600 K": [-338, -152, -33, null], "900 K": [-388, -197, -51, null]}, "seebeck_coefficient_by_axis_microvolt_per_K": {"a": {"300 K": [-300, -126, -34, null], "600 K": [-391, -202, -66, null], "900 K": [-446, -253, -96, null]}, "c": {"300 K": [-299, null, null, null], "600 K": [null, null, null, null], "900 K": [null, null, null, null]}}, "conductivity_over_relaxation_time_1e18_per_ohm_m_s": {"300 K": [0.12, 1.2, null, null], "600 K": [0.12, 1.1, null, null], "900 K": [0.11, null, null, null]}, "conductivity_over_relaxation_time_by_axis_1e18_per_ohm_m_s": {"a": {"300 K": [0.12, 1.2, 10, null], "600 K": [0.12, 1.1, 9.9, null], "900 K": [0.11, 1.1, 9.7, null]}, "c": {"300 K": [0.13, null, null, null], "600 K": [null, null, null, null], "900 K": [null, null, null, null]}}, "undoped_seebeck_coefficient_microvolt_per_K": {"900 K": -704}, "undoped_seebeck_coefficient_with_scattering_by_density_of_states_microvolt_per_K": {"900 K": -821}, "undoped_seebeck_coefficient_by_axis_microvolt_per_K": {"a": {"900 K": -640}, "c": {"900 K": null}}, "undoped_conductivity_over_relaxation_time_1e18_per_ohm_m_s": {"900 K": 0.00075}, "undoped_conductivity_over_relaxation_time_by_axis_1e18_per_ohm_m_s": {"a": {"900 K": 0.00079}, "c": {"900 K": null}}, "undoped_carriers_of_each_sign_per_cm3": {"900 K": 6300000000000000.0}, "fermi_level_above_the_conduction_band_bottom_eV": {"300 K": [-0.02, 0.07, 0.32, null], "600 K": [-0.1, 0.04, 0.31, null], "900 K": [-0.21, -0.01, 0.29, null]}, "conductivity_mass_in_electron_masses": {"300 K": [0.23, 0.23, null, null], "600 K": [0.24, 0.25, null, null], "900 K": [0.26, null, null, null]}, "seebeck_mass_in_electron_masses": {"300 K": [0.22, 0.22, 0.24, null], "600 K": [0.22, 0.22, 0.24, null], "900 K": [0.22, 0.22, 0.24, null]}, "highest_power_factor_over_relaxation_time_1e10_W_per_m_K2_s": {"300 K": null, "600 K": null, "900 K": null}, "doping_at_that_power_factor_per_cm3": {"300 K": null, "600 K": null, "900 K": null}, "seebeck_coefficient_at_that_power_factor_microvolt_per_K": {"300 K": null, "600 K": null, "900 K": null}, "gap_of_these_bands_eV": 1.52}, "structure": {"cell": {"a": 3.279, "c": 32.833}, "sites": [["Zn", "4e", 0, 0, 0.1713], ["Zn", "4f", "1/3", "2/3", 0.0928], ["In", "2a", 0, 0, 0], ["Ga", "2c", "1/3", "2/3", 0.25], ["O", "2b", 0, 0, 0.25], ["O", "4e", 0, 0, 0.1114], ["O", "4f", "1/3", "2/3", 0.0331], ["O", "4f", "1/3", "2/3", 0.19]], "relaxed_in": "r²SCAN", "starting_structure": "a calculated one from the Materials Project"}, "ground_state": {"method": "r²SCAN", "program": "dft", "energy_above_hull_meV_per_atom": 13, "magnetic_order": "none"}, "notes_on_the_results": {"notes": ["The bands have a gap of 1.52 eV, against a gap of 1.54 eV without spin–orbit coupling.", "The sums count the calculated bands' states within 1.2 eV of the band edges, with BoltzTraP2's limit on the Fermi function's argument (fd._FD_XMAX) set to 60. For the second set, our script finds the mean squared velocity at each energy in bins of 0.005 meV, on up to eight randomly shifted k-meshes.", "BoltzTraP2 interpolated the bands from 162 k-points that symmetry leaves distinct, and misses further points near the edges by about 2 meV. The crystal's lattice planes lie up to 32.8 Å apart, so each k-point near a band edge was put on a line of 16 across the zone, at right angles to those planes. As a check, the sums were repeated with lines of half as many, and with a Fourier series that is smoother from one line to the next, each time with other random shifts. That changes the given tables of Seebeck coefficients and conductivities by 5% or less, with a coefficient's size taken as at least 86 μV/K and at most 500. Any that it changes by over 5%, or doesn't give, is null, as is an axis's coefficient wherever its conductivity is. So is any mass or power factor that rests on one, or itself changes by over 10%, or whose best doping isn't settled.", "The undoped values hang on the gap, and the coefficient above all on the assumption that electrons and holes have the same relaxation time. At 900 K they hold only for a perfect crystal, since a real one's defects can outnumber so few carriers. At 300 and 600 K so few carriers cross the gap that they aren't given.", "A Seebeck coefficient is also null where the Fermi level would lie over 0.5 eV beyond the gap, which wasn't calculated."]}, "run_times": {"this_property": ["r²SCAN+SOC single point with band energies, 4 runs (26 atoms, 49 k-points): from 15 s (bands at 3 k-points) to 82 s (bands at 129 k-points) on 16 vCPUs, summing to 2.6 min.", "BoltzTraP2, band interpolation and Boltzmann transport, 3 runs (26 atoms, 28 bands): from 40 s (90 irreducible k-points) to 2.4 min (162 irreducible k-points) on 4 vCPUs (Intel Xeon), summing to 5.2 min.", "Together these used 62 vCPU-minutes."]}}